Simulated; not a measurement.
{"series": "Ions by the loss of X from Se(SiH3)X, in the gas", "what_changes": "the ligand X", "about": "These values are gathered from the members' own records, and the series may have further members that aren't given here. A pair of members is compared in the methods that have both. The methods disagree on it if two put it in opposite orders, each by more than any stated margin, and it's otherwise too close to tell if one is within that margin. Signs are counted likewise. A percentage is null where the mean size is within the margin. Agreement between methods doesn't show that they're right.", "quantities": [{"quantity": "the threshold at 0 K of dissociative attachment, with the electron on what is lost, in eV", "methods_and_checks": ["A threshold is the least energy that an electron has to bring for the parts at rest, with no barrier or resonance calculated, and a negative one means that the step gives out energy. Single points in PySCF, in a triple-zeta basis with diffuse functions (quadruple zeta for CCSD(T)), on ωB97X-D3(BJ) structures, with a shared spin–orbit shift and, unless the value is vertical, zero-point energy. A member may never have been made. Each ion has the lowest form that any start reached. Other isomers weren't searched for, and may lie lower. Thresholds of attachment aren't checked against measurements."], "members": [{"member": "e⁻ + SeH(SiH3) → Se(SiH3) + H⁻ (X = H)", "ωB97M-V": 2.45, "PBE0-D3(BJ)": 2.6, "r²SCAN-D4": 2.53, "B2GP-PLYP-D3(BJ)": 2.66, "CCSD(T)": 2.54}, {"member": "e⁻ + SeMe(SiH3) → Se(SiH3) + CH3⁻ (X = Me)", "ωB97M-V": 2.56, "PBE0-D3(BJ)": 2.7, "r²SCAN-D4": 2.58, "B2GP-PLYP-D3(BJ)": 2.63, "CCSD(T)": 2.58}, {"member": "e⁻ + Se(SiH3)2 → Se(SiH3) + SiH3⁻ (X = SiH3, silyl)", "ωB97M-V": 1.81, "PBE0-D3(BJ)": 1.9, "r²SCAN-D4": 1.85, "B2GP-PLYP-D3(BJ)": 2.01, "CCSD(T)": 1.87}, {"member": "e⁻ + Se(SiH3)Cl → Se(SiH3) + Cl⁻ (X = Cl)", "ωB97M-V": -1.06, "PBE0-D3(BJ)": -0.95, "r²SCAN-D4": -1.03, "B2GP-PLYP-D3(BJ)": -1.04, "CCSD(T)": -1.02}], "agreement": {"margin": 0.05, "all methods": {"on_each_member's_sign": {"agree": 4, "disagree": 0}, "on_each_pair's_order": {"agree": 5, "disagree": 0, "too_close_to_tell": 1}}, "PBE0-D3(BJ) against ωB97M-V": {"on_each_member's_sign": {"agree": 4, "disagree": 0}, "on_each_pair's_order": {"agree": 6, "disagree": 0}, "mean_difference": 0.122, "mean_absolute_difference_as_percent_of_the_mean_size": 6.2, "mean_absolute_difference_in_changes_between_members_as_percent_of_their_mean_size": 1.8}, "r²SCAN-D4 against ωB97M-V": {"on_each_member's_sign": {"agree": 4, "disagree": 0}, "on_each_pair's_order": {"agree": 5, "disagree": 0, "too_close_to_tell": 1}, "mean_difference": 0.0425, "mean_absolute_difference_as_percent_of_the_mean_size": 2.2, "mean_absolute_difference_in_changes_between_members_as_percent_of_their_mean_size": 1.7}, "B2GP-PLYP-D3(BJ) against ωB97M-V": {"on_each_member's_sign": {"agree": 4, "disagree": 0}, "on_each_pair's_order": {"agree": 5, "disagree": 0, "too_close_to_tell": 1}, "mean_difference": 0.125, "mean_absolute_difference_as_percent_of_the_mean_size": 6.3, "mean_absolute_difference_in_changes_between_members_as_percent_of_their_mean_size": 6.1}, "CCSD(T) against ωB97M-V": {"on_each_member's_sign": {"agree": 4, "disagree": 0}, "on_each_pair's_order": {"agree": 5, "disagree": 0, "too_close_to_tell": 1}, "mean_difference": 0.0525, "mean_absolute_difference_as_percent_of_the_mean_size": 2.7, "mean_absolute_difference_in_changes_between_members_as_percent_of_their_mean_size": 2.0}}}, {"quantity": "the threshold at 0 K of dissociative ionisation, in eV", "methods_and_checks": ["A threshold is the least energy that an electron has to bring for the parts at rest, with no barrier or resonance calculated, and a negative one means that the step gives out energy. Single points in PySCF, in a triple-zeta basis with diffuse functions (quadruple zeta for CCSD(T)), on ωB97X-D3(BJ) structures, with a shared spin–orbit shift and, unless the value is vertical, zero-point energy. A member may never have been made. Each ion has the lowest form that any start reached. Other isomers weren't searched for, and may lie lower. The check that follows covers only the members that are marked as within it. On 16 measured thresholds of dissociative ionisation (of halomethanes, three hydrides and three carbonyls), ωB97M-V is off by a mean of 0.25 eV (2.1%), which passes the limit of 3% that was set beforehand, as do its trends."], "members": [{"member": "e⁻ + SeH(SiH3) → Se(SiH3)⁺ + H + 2 e⁻ (X = H)", "ωB97M-V": 12.3, "PBE0-D3(BJ)": 12.26, "r²SCAN-D4": 12.33, "B2GP-PLYP-D3(BJ)": 12.21, "CCSD(T)": 12.36}, {"member": "e⁻ + SeMe(SiH3) → Se(SiH3)⁺ + CH3 + 2 e⁻ (X = Me)", "ωB97M-V": 11.7, "PBE0-D3(BJ)": 11.7, "r²SCAN-D4": 11.57, "B2GP-PLYP-D3(BJ)": 11.62, "CCSD(T)": 11.72}, {"member": "e⁻ + Se(SiH3)2 → Se(SiH3)⁺ + SiH3 + 2 e⁻ (X = SiH3, silyl)", "ωB97M-V": 12.34, "PBE0-D3(BJ)": 12.29, "r²SCAN-D4": 12.24, "B2GP-PLYP-D3(BJ)": 12.3, "CCSD(T)": 12.34}, {"member": "e⁻ + Se(SiH3)Cl → Se(SiH3)⁺ + Cl + 2 e⁻ (X = Cl)", "ωB97M-V": 11.61, "PBE0-D3(BJ)": 11.65, "r²SCAN-D4": 11.66, "B2GP-PLYP-D3(BJ)": 11.51, "CCSD(T)": 11.59}], "agreement": {"margin": 0.05, "all methods": {"on_each_member's_sign": {"agree": 4, "disagree": 0}, "on_each_pair's_order": {"agree": 4, "disagree": 2}}, "PBE0-D3(BJ) against ωB97M-V": {"on_each_member's_sign": {"agree": 4, "disagree": 0}, "on_each_pair's_order": {"agree": 4, "disagree": 0, "too_close_to_tell": 2}, "mean_difference": -0.0125, "mean_absolute_difference_as_percent_of_the_mean_size": 0.3, "mean_absolute_difference_in_changes_between_members_as_percent_of_their_mean_size": 11.1}, "r²SCAN-D4 against ωB97M-V": {"on_each_member's_sign": {"agree": 4, "disagree": 0}, "on_each_pair's_order": {"agree": 4, "disagree": 1, "too_close_to_tell": 1}, "mean_difference": -0.0375, "mean_absolute_difference_as_percent_of_the_mean_size": 0.6, "mean_absolute_difference_in_changes_between_members_as_percent_of_their_mean_size": 24.0}, "B2GP-PLYP-D3(BJ) against ωB97M-V": {"on_each_member's_sign": {"agree": 4, "disagree": 0}, "on_each_pair's_order": {"agree": 5, "disagree": 0, "too_close_to_tell": 1}, "mean_difference": -0.0775, "mean_absolute_difference_as_percent_of_the_mean_size": 0.6, "mean_absolute_difference_in_changes_between_members_as_percent_of_their_mean_size": 6.8}, "CCSD(T) against ωB97M-V": {"on_each_member's_sign": {"agree": 4, "disagree": 0}, "on_each_pair's_order": {"agree": 5, "disagree": 0, "too_close_to_tell": 1}, "mean_difference": 0.015, "mean_absolute_difference_as_percent_of_the_mean_size": 0.2, "mean_absolute_difference_in_changes_between_members_as_percent_of_their_mean_size": 9.3}}}, {"quantity": "the threshold at 0 K of dissociative attachment, with the electron on what remains, in eV", "methods_and_checks": ["A threshold is the least energy that an electron has to bring for the parts at rest, with no barrier or resonance calculated, and a negative one means that the step gives out energy. Single points in PySCF, in a triple-zeta basis with diffuse functions (quadruple zeta for CCSD(T)), on ωB97X-D3(BJ) structures, with a shared spin–orbit shift and, unless the value is vertical, zero-point energy. A member may never have been made. Each ion has the lowest form that any start reached. Other isomers weren't searched for, and may lie lower. Thresholds of attachment aren't checked against measurements."], "members": [{"member": "e⁻ + SeH(SiH3) → Se(SiH3)⁻ + H (X = H)", "ωB97M-V": 0.62, "PBE0-D3(BJ)": 0.57, "r²SCAN-D4": 0.56, "B2GP-PLYP-D3(BJ)": 0.58, "CCSD(T)": 0.6}, {"member": "e⁻ + SeMe(SiH3) → Se(SiH3)⁻ + CH3 (X = Me)", "ωB97M-V": 0.02, "PBE0-D3(BJ)": 0.02, "r²SCAN-D4": -0.19, "B2GP-PLYP-D3(BJ)": -0.01, "CCSD(T)": -0.04}, {"member": "e⁻ + Se(SiH3)2 → Se(SiH3)⁻ + SiH3 (X = SiH3, silyl)", "ωB97M-V": 0.66, "PBE0-D3(BJ)": 0.61, "r²SCAN-D4": 0.47, "B2GP-PLYP-D3(BJ)": 0.67, "CCSD(T)": 0.58}, {"member": "e⁻ + Se(SiH3)Cl → Se(SiH3)⁻ + Cl (X = Cl)", "ωB97M-V": -0.06, "PBE0-D3(BJ)": -0.03, "r²SCAN-D4": -0.11, "B2GP-PLYP-D3(BJ)": -0.11, "CCSD(T)": -0.16}], "agreement": {"margin": 0.05, "all methods": {"on_each_member's_sign": {"agree": 2, "disagree": 0, "too_close_to_tell": 2}, "on_each_pair's_order": {"agree": 4, "disagree": 2}}, "PBE0-D3(BJ) against ωB97M-V": {"on_each_member's_sign": {"agree": 2, "disagree": 0, "too_close_to_tell": 2}, "on_each_pair's_order": {"agree": 4, "disagree": 0, "too_close_to_tell": 2}, "mean_difference": -0.0175, "mean_absolute_difference_as_percent_of_the_mean_size": 9.6, "mean_absolute_difference_in_changes_between_members_as_percent_of_their_mean_size": 10.5}, "r²SCAN-D4 against ωB97M-V": {"on_each_member's_sign": {"agree": 3, "disagree": 0, "too_close_to_tell": 1}, "on_each_pair's_order": {"agree": 4, "disagree": 1, "too_close_to_tell": 1}, "mean_difference": -0.128, "mean_absolute_difference_as_percent_of_the_mean_size": 37.5, "mean_absolute_difference_in_changes_between_members_as_percent_of_their_mean_size": 22.1}, "B2GP-PLYP-D3(BJ) against ωB97M-V": {"on_each_member's_sign": {"agree": 3, "disagree": 0, "too_close_to_tell": 1}, "on_each_pair's_order": {"agree": 5, "disagree": 0, "too_close_to_tell": 1}, "mean_difference": -0.0275, "mean_absolute_difference_as_percent_of_the_mean_size": 9.6, "mean_absolute_difference_in_changes_between_members_as_percent_of_their_mean_size": 6.9}, "CCSD(T) against ωB97M-V": {"on_each_member's_sign": {"agree": 3, "disagree": 0, "too_close_to_tell": 1}, "on_each_pair's_order": {"agree": 5, "disagree": 0, "too_close_to_tell": 1}, "mean_difference": -0.065, "mean_absolute_difference_as_percent_of_the_mean_size": 19.1, "mean_absolute_difference_in_changes_between_members_as_percent_of_their_mean_size": 9.4}}}]}